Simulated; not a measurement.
{"formula": "C8H8Br2F2", "space_group": "P2_1/c", "property": "effective masses", "method": {"name": "r²SCAN+rVV10 without spin–orbit coupling or phonons, as the bare bands' conductivity masses, averaged over each edge's carriers at 300 K", "program": "The DFT code and BoltzTraP2 26.3.1"}, "notes": ["A carrier's mass is the harmonic mean over directions.", "The distance to the next band is the least at one k-point, among the states within 0.1 eV of the edge.", "The remaining notes are on the crystal's structure and ground state.", "In a crystal of molecules, the gap in r²SCAN+rVV10 was typically 35 to 45% narrower than by G₀W₀ in our tests."], "caution": "Some of these results are doubtful; see the notes after them.", "structure": {"cell": {"a": 6.103, "b": 6.289, "c": 11.881, "beta": 109.32}, "sites": [["C", "4e", 0.0881, 0.0297, 0.3977], ["C", "4e", 0.1032, 0.1343, 0.608], ["C", "4e", 0.1542, 0.5603, 0.1815], ["C", "4e", 0.1947, 0.1687, 0.5058], ["H", "4e", 0.0983, 0.2241, 0.159], ["H", "4e", 0.1673, 0.1648, 0.9785], ["H", "4e", 0.2045, 0.5167, 0.8499], ["H", "4e", 0.3828, 0.1435, 0.538], ["Br", "4e", 0.3481, 0.7184, 0.6534], ["F", "4e", 0.1996, 0.5376, 0.302]], "relaxed_in": "r²SCAN+rVV10", "starting_structure": "a measured one from the Crystallography Open Database"}, "values": {"electron_mass_mₑ": 2.7, "electron_masses_by_direction_mₑ": {"at 4° from a": 1.7, "along b": 2.1, "at 4° from the normal to the ab plane": 14}, "electron_density_of_states_mass_mₑ": 3.6, "effective_density_of_conduction_states_at_300_K_per_cm3": 1.7e+20, "conduction_bottom_at": "Γ", "distance_to_the_next_conduction_band_eV": 0.0, "hole_mass_mₑ": 7.4, "hole_masses_by_direction_mₑ": {"at 7° from a": 4.5, "along b": 6.4, "at 7° from the normal to the ab plane": 39}, "hole_density_of_states_mass_mₑ": 9.9, "effective_density_of_valence_states_at_300_K_per_cm3": 7.8e+20, "valence_top_at": "Γ", "distance_to_the_next_valence_band_eV": 0.0}, "ground_state": {"method": "r²SCAN+rVV10", "program": "dft", "energy_above_hull_meV_per_atom": 263, "magnetic_order": "none"}, "notes_on_the_results": {"notes": ["The remaining notes are on the crystal's structure and ground state.", "Its volume ends 7% smaller than in the measured structure from which it began. The calculation leaves out thermal and zero-point expansion."], "on_the_method": {"known_error": "We have no test on crystals of molecules or on bands as narrow as its holes', whose masses depend strongly on the functional, and whose real carriers often hop as small polarons."}}, "run_times": {"this_property": ["r²SCAN+rVV10 single point with band energies, 5 runs (40 atoms, 24 k-points): from 9 s (bands at 45 k-points) to 27 s (bands at 320 k-points) on 16 vCPUs (AMD EPYC), summing to 88 s.", "BoltzTraP2, band interpolation and Boltzmann transport (40 atoms, 8 bands, 420 irreducible k-points): 5 s on 4 vCPUs (Intel Xeon).", "Together these used 24 vCPU-minutes."]}}